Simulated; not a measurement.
{"material": "amorphous Si₅₄La₄₆ oxynitride with 40% N", "family": "silicate, aluminate and oxynitride glasses", "design": {"Al": 0, "Mg": 0, "Sr": 0, "La": 46, "Y": 0, "Sc": 0, "Ta": 0, "Ti": 0, "nitrogen": 40}, "nominal_atomic_percent": {"Si": 21.82, "La": 18.59, "O": 35.76, "N": 23.84}, "method": "A learned potential (a NEP fitted to r²SCAN) cooled 16 melts of about 401 atoms from 3860 K at 7 K/ps in LAMMPS. Anions were kept from pairing in the melts, and any percentage of N in the name is of the anions. The densities and neighbours are the potential's, at 300 K, over the 16 that stayed amorphous. The mean coordination counts the anions around a cation, which lie within 3.2 Å of La and 2.1 Å of Si, or 0.1 Å more for nitrogen. The neighbours are counted in the same way. The rest are means over small cells, which the potential quenched faster. r²SCAN in the DFT code relaxed the atoms without spin, in a cell whose volume the potential had set, and HSE06 was run on the result. A gap lies between a cell's highest filled and lowest empty levels at Γ, so tail and defect states count. The formation energy is from the elements' crystals and O₂ and N₂ molecules, with no correction. The quench is many orders of magnitude faster than any real melt's, and the glass has no hydrogen or pores, so a deposited film may be denser or lighter. This composition may crystallise, unmix or lose nitrogen when it is really melted.", "check_against_measurements": {"summary": "This method's density was compared with 56 measurements on bulk silicate, aluminate and oxynitride glasses, of which 23 were new after the potential's last refit. It was 4% low on average and 11% low at worst, in the only glass with Ta, and a change between two glasses was off by 3.7% (root mean square). Only one glass had Ti, and every one with nitrogen also had Mg, Sr, Sc, Y or La. The number density is the same quantity over the known mean mass, so it has the same errors. No deposited film was compared, and nor was any gap, formation energy or coordination number.", "properties": {"density": {"bar": "met", "least_change_taken_as_resolved": "8%"}, "number density": {"bar": "met", "least_change_taken_as_resolved": "8%"}}}, "density_g_per_cm3": {"mean": 4.748, "standard_error": 0.012}, "atoms_per_nm3": {"mean": 69.758, "standard_error": 0.157}, "mean_coordination": {"mean": 5.449, "standard_error": 0.015}, "formation_energy_ev_per_atom": {"mean": -2.514, "standard_error": 0.009}, "r2scan_gap_ev": {"mean": 3.174, "standard_error": 0.117}, "hse06_gap_ev": {"mean": 4.106, "standard_error": 0.138}, "each_glass_density_g_per_cm3": [4.685, 4.794, 4.694, 4.699, 4.777, 4.756, 4.728, 4.764, 4.75, 4.744, 4.694, 4.719, 4.865, 4.732, 4.805, 4.76], "neighbours": {"La": {"O": {"number": 4.709, "distance_angstrom": 2.577}, "N": {"number": 2.445, "distance_angstrom": 2.701}}, "Si": {"O": {"number": 1.751, "distance_angstrom": 1.663}, "N": {"number": 2.248, "distance_angstrom": 1.724}}}, "small_cells": {"asked": 6, "relaxed": 6, "with_hse06": 6, "whose_relaxation_ended_early": 0, "with_crystalline_order": 0}, "run_times": ["a learned potential's quench at 7 K/ps in LAMMPS, 4 melts to a run, 4 runs (401 atoms): 3,680 to 4,101 s each on 4 vCPUs (AMD EPYC).", "a learned potential's quench of 6 small cells in LAMMPS (79 atoms): 291 s on 4 vCPUs (AMD EPYC).", "r²SCAN relaxation, 6 runs (77 to 79 atoms): 33 to 57 s each on 16 vCPUs (AMD EPYC, Intel Xeon).", "r²SCAN single point, 6 runs (77 to 79 atoms): 7 to 13 s each on 16 vCPUs (AMD EPYC).", "HSE06 single point, 6 runs (77 to 79 atoms): 20 to 41 s each on 16 vCPUs (AMD EPYC)."]}